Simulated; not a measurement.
{"series": "H on O in In₂O₃", "what_changes": "the dopant's concentration, and with it the shape of its ordered array", "about": "These values are gathered from the members' own records, and the series may have further members that aren't given here. A pair of members is compared in the methods that have both. The methods disagree on it if two put it in opposite orders, each by more than any stated margin, and it's otherwise too close to tell if one is within that margin. Signs are counted likewise. A percentage is null where the mean size is within the margin. Agreement between methods doesn't show that they're right.", "quantities": [{"quantity": "free electrons for each dopant, with holes negative", "methods_and_checks": ["Plane-wave PAW calculations in VASP 6.6.1 (our patched build) of ordered supercells with the undoped lattice, on r²SCAN's structures (with rVV10 in a layered host), with no spin–orbit coupling. Our own script unfolds their bands onto the host's."], "members": [{"member": "1.04% of the O sites (4.8×10²⁰ cm⁻³)", "r²SCAN": 1.0, "TASK": 1.0, "LAK": 1.0}, {"member": "2.08% of the O sites (9.5×10²⁰ cm⁻³)", "HSE06": 1.0, "r²SCAN": 1.0, "TASK": 1.0, "LAK": 1.0}, {"member": "4.17% of the O sites (1.9×10²¹ cm⁻³)", "note": "In HSE06, r²SCAN, TASK and LAK its effect on the Fermi level is uncertain.", "HSE06": 1.0, "r²SCAN": 1.0, "TASK": 1.0, "LAK": 1.0}], "agreement": {"margin": 0.15, "all methods": {"on_each_member's_sign": {"agree": 3, "disagree": 0}, "on_each_pair's_order": {"agree": 0, "disagree": 0, "too_close_to_tell": 3}}, "TASK against r²SCAN": {"on_each_member's_sign": {"agree": 3, "disagree": 0}, "on_each_pair's_order": {"agree": 0, "disagree": 0, "too_close_to_tell": 3}, "mean_difference": 0.0, "mean_absolute_difference_as_percent_of_the_mean_size": 0.0, "mean_absolute_difference_in_changes_between_members_as_percent_of_their_mean_size": null}, "LAK against r²SCAN": {"on_each_member's_sign": {"agree": 3, "disagree": 0}, "on_each_pair's_order": {"agree": 0, "disagree": 0, "too_close_to_tell": 3}, "mean_difference": 0.0, "mean_absolute_difference_as_percent_of_the_mean_size": 0.0, "mean_absolute_difference_in_changes_between_members_as_percent_of_their_mean_size": null}, "HSE06 against r²SCAN": {"on_each_member's_sign": {"agree": 2, "disagree": 0}, "on_each_pair's_order": {"agree": 0, "disagree": 0, "too_close_to_tell": 1}, "mean_difference": 0.0, "mean_absolute_difference_as_percent_of_the_mean_size": 0.0, "mean_absolute_difference_in_changes_between_members_as_percent_of_their_mean_size": null}}}, {"quantity": "the change in the gap between the host's band edges, at the undoped lattice, in eV", "methods_and_checks": ["Plane-wave PAW calculations in VASP 6.6.1 (our patched build) of ordered supercells with the undoped lattice, on r²SCAN's structures (with rVV10 in a layered host), with no spin–orbit coupling. Our own script unfolds their bands onto the host's. None of these functionals has the carriers' dynamical screening, which narrows a real doped crystal's gap, and only the hybrid has part of their exchange. The gap's narrowing by carriers missed our check: for Si in β-Ga₂O₃ and Zn in GaAs, HSE06 gave only about 12% of that inferred from measurements, and the meta-GGAs about 5%. For 11 isovalent dopants in tetrahedral hosts and In₂O₃, HSE06's change of gap, with the lattice free, always had the measured sign, and a median error of 0.02 eV, or 18% (15 to 34% in the meta-GGAs). It missed our check on the differences between one host's dopants. The array's shape matters. For 147 dopants in two shapes of cell, scaled to one concentration, r²SCAN's change of gap differed by a median of 0.012 eV (28% of it), and for one in ten by over 0.04 eV, or more than its own size. The edges are the host's own, at 0.19 of the way from Γ to H and at Γ, and each is the mean of any states that the dopant splits, at one k-point of the cell. Its own states, a split-off one or another valley may lie further into the gap."], "members": [{"member": "1.04% of the O sites (4.8×10²⁰ cm⁻³)", "r²SCAN": 0.117, "TASK": 0.073, "LAK": 0.109}, {"member": "2.08% of the O sites (9.5×10²⁰ cm⁻³)", "HSE06": 0.14, "r²SCAN": 0.238, "TASK": 0.153, "LAK": 0.223}, {"member": "4.17% of the O sites (1.9×10²¹ cm⁻³)", "note": "In HSE06, r²SCAN, TASK and LAK its effect on the Fermi level is uncertain.", "HSE06": 0.32, "r²SCAN": 0.495, "TASK": 0.34, "LAK": 0.462}], "agreement": {"margin": 0.01, "all methods": {"on_each_member's_sign": {"agree": 3, "disagree": 0}, "on_each_pair's_order": {"agree": 3, "disagree": 0}}, "TASK against r²SCAN": {"on_each_member's_sign": {"agree": 3, "disagree": 0}, "on_each_pair's_order": {"agree": 3, "disagree": 0}, "mean_difference": -0.0947, "mean_absolute_difference_as_percent_of_the_mean_size": 33.4, "mean_absolute_difference_in_changes_between_members_as_percent_of_their_mean_size": 29.4}, "LAK against r²SCAN": {"on_each_member's_sign": {"agree": 3, "disagree": 0}, "on_each_pair's_order": {"agree": 3, "disagree": 0}, "mean_difference": -0.0187, "mean_absolute_difference_as_percent_of_the_mean_size": 6.6, "mean_absolute_difference_in_changes_between_members_as_percent_of_their_mean_size": 6.6}, "HSE06 against r²SCAN": {"on_each_member's_sign": {"agree": 2, "disagree": 0}, "on_each_pair's_order": {"agree": 1, "disagree": 0}, "mean_difference": -0.136, "mean_absolute_difference_as_percent_of_the_mean_size": 37.2, "mean_absolute_difference_in_changes_between_members_as_percent_of_their_mean_size": 30.0}}}, {"quantity": "the change in the gap once the lattice is free, in eV", "methods_and_checks": ["Plane-wave PAW calculations in VASP 6.6.1 (our patched build) of ordered supercells with the undoped lattice, on r²SCAN's structures (with rVV10 in a layered host), with no spin–orbit coupling. Our own script unfolds their bands onto the host's. None of these functionals has the carriers' dynamical screening, which narrows a real doped crystal's gap, and only the hybrid has part of their exchange. The gap's narrowing by carriers missed our check: for Si in β-Ga₂O₃ and Zn in GaAs, HSE06 gave only about 12% of that inferred from measurements, and the meta-GGAs about 5%. For 11 isovalent dopants in tetrahedral hosts and In₂O₃, HSE06's change of gap, with the lattice free, always had the measured sign, and a median error of 0.02 eV, or 18% (15 to 34% in the meta-GGAs). It missed our check on the differences between one host's dopants. The array's shape matters. For 147 dopants in two shapes of cell, scaled to one concentration, r²SCAN's change of gap differed by a median of 0.012 eV (28% of it), and for one in ten by over 0.04 eV, or more than its own size. The edges are the host's own, at 0.19 of the way from Γ to H and at Γ, and each is the mean of any states that the dopant splits, at one k-point of the cell. Its own states, a split-off one or another valley may lie further into the gap. To that is added the undoped host's change of gap, in r²SCAN, under the strain that would free the doped cell."], "members": [{"member": "1.04% of the O sites (4.8×10²⁰ cm⁻³)", "r²SCAN": 0.102, "TASK": 0.058, "LAK": 0.094}, {"member": "2.08% of the O sites (9.5×10²⁰ cm⁻³)", "HSE06": 0.111, "r²SCAN": 0.209, "TASK": 0.124, "LAK": 0.194}, {"member": "4.17% of the O sites (1.9×10²¹ cm⁻³)", "note": "In HSE06, r²SCAN, TASK and LAK its effect on the Fermi level is uncertain.", "HSE06": 0.265, "r²SCAN": 0.439, "TASK": 0.284, "LAK": 0.407}], "agreement": {"margin": 0.01, "all methods": {"on_each_member's_sign": {"agree": 3, "disagree": 0}, "on_each_pair's_order": {"agree": 3, "disagree": 0}}, "TASK against r²SCAN": {"on_each_member's_sign": {"agree": 3, "disagree": 0}, "on_each_pair's_order": {"agree": 3, "disagree": 0}, "mean_difference": -0.0947, "mean_absolute_difference_as_percent_of_the_mean_size": 37.9, "mean_absolute_difference_in_changes_between_members_as_percent_of_their_mean_size": 32.9}, "LAK against r²SCAN": {"on_each_member's_sign": {"agree": 3, "disagree": 0}, "on_each_pair's_order": {"agree": 3, "disagree": 0}, "mean_difference": -0.0183, "mean_absolute_difference_as_percent_of_the_mean_size": 7.3, "mean_absolute_difference_in_changes_between_members_as_percent_of_their_mean_size": 7.1}, "HSE06 against r²SCAN": {"on_each_member's_sign": {"agree": 2, "disagree": 0}, "on_each_pair's_order": {"agree": 1, "disagree": 0}, "mean_difference": -0.136, "mean_absolute_difference_as_percent_of_the_mean_size": 42.0, "mean_absolute_difference_in_changes_between_members_as_percent_of_their_mean_size": 33.0}}}, {"quantity": "the Fermi level's depth into the conduction band, in eV", "methods_and_checks": ["Plane-wave PAW calculations in VASP 6.6.1 (our patched build) of ordered supercells with the undoped lattice, on r²SCAN's structures (with rVV10 in a layered host), with no spin–orbit coupling. Our own script unfolds their bands onto the host's. The rise of the absorption edge, or of the Fermi level over the valence edge, missed our check: for 10 donors in oxides and GaN, HSE06's was always above the measured one, by a median of 0.24 eV, or 82%, and the meta-GGAs' by 0.23 to 0.29 eV. It had the right order in 39 of the 41 pairs of one lab's samples that differ by over 0.05 eV. Between two shapes of cell, for 120 donors and acceptors in r²SCAN, the dopant's effect on the Fermi level differed by a median of 0.006 eV (2% of its depth), and for one in ten by over 0.04 eV (9%). Its effect on the mass differed by under 4% of the mass for nine in ten."], "members": [{"member": "1.04% of the O sites (4.8×10²⁰ cm⁻³)", "r²SCAN": 0.77, "TASK": 0.707, "LAK": 0.748}, {"member": "2.08% of the O sites (9.5×10²⁰ cm⁻³)", "HSE06": 1.043, "r²SCAN": 1.013, "TASK": 0.959, "LAK": 0.995}, {"member": "4.17% of the O sites (1.9×10²¹ cm⁻³)", "note": "In HSE06, r²SCAN, TASK and LAK its effect on the Fermi level is uncertain.", "HSE06": 1.283, "r²SCAN": 1.196, "TASK": 1.188, "LAK": 1.201}], "agreement": {"margin": 0.03, "all methods": {"on_each_member's_sign": {"agree": 3, "disagree": 0}, "on_each_pair's_order": {"agree": 3, "disagree": 0}}, "TASK against r²SCAN": {"on_each_member's_sign": {"agree": 3, "disagree": 0}, "on_each_pair's_order": {"agree": 3, "disagree": 0}, "mean_difference": -0.0417, "mean_absolute_difference_as_percent_of_the_mean_size": 4.2, "mean_absolute_difference_in_changes_between_members_as_percent_of_their_mean_size": 12.9}, "LAK against r²SCAN": {"on_each_member's_sign": {"agree": 3, "disagree": 0}, "on_each_pair's_order": {"agree": 3, "disagree": 0}, "mean_difference": -0.0117, "mean_absolute_difference_as_percent_of_the_mean_size": 1.5, "mean_absolute_difference_in_changes_between_members_as_percent_of_their_mean_size": 6.3}, "HSE06 against r²SCAN": {"on_each_member's_sign": {"agree": 2, "disagree": 0}, "on_each_pair's_order": {"agree": 1, "disagree": 0}, "mean_difference": 0.0585, "mean_absolute_difference_as_percent_of_the_mean_size": 5.3, "mean_absolute_difference_in_changes_between_members_as_percent_of_their_mean_size": 31.1}}}, {"quantity": "the electrons' optical mass, in free electron masses", "methods_and_checks": ["Plane-wave PAW calculations in VASP 6.6.1 (our patched build) of ordered supercells with the undoped lattice, on r²SCAN's structures (with rVV10 in a layered host), with no spin–orbit coupling. Our own script unfolds their bands onto the host's. The masses missed our check against measured plasma energies: for 10 pairs of host and dopant, HSE06's median error was 32%, and the meta-GGAs' 19 to 34%. In HSE06, Mo in In₂O₃ got no mass, and counts as a miss. P in Ge was within 1%, Sn in In₂O₃ about 10% too light, C in GaAs 45% too heavy, and Nb in SrTiO₃ 65% too light. Two labs' masses for Al in ZnO themselves differ by a factor of 1.8. Between two shapes of cell, for 120 donors and acceptors in r²SCAN, the dopant's effect on the Fermi level differed by a median of 0.006 eV (2% of its depth), and for one in ten by over 0.04 eV (9%). Its effect on the mass differed by under 4% of the mass for nine in ten."], "members": [{"member": "1.04% of the O sites (4.8×10²⁰ cm⁻³)", "r²SCAN": 0.347, "TASK": 0.362, "LAK": 0.353}, {"member": "2.08% of the O sites (9.5×10²⁰ cm⁻³)", "HSE06": 0.412, "r²SCAN": 0.437, "TASK": 0.444, "LAK": 0.44}, {"member": "4.17% of the O sites (1.9×10²¹ cm⁻³)", "note": "In HSE06, r²SCAN, TASK and LAK its effect on the Fermi level is uncertain.", "HSE06": 0.51, "r²SCAN": 0.557, "TASK": 0.556, "LAK": 0.555}], "agreement": {"margin": 0.04, "all methods": {"on_each_member's_sign": {"agree": 3, "disagree": 0}, "on_each_pair's_order": {"agree": 3, "disagree": 0}}, "TASK against r²SCAN": {"on_each_member's_sign": {"agree": 3, "disagree": 0}, "on_each_pair's_order": {"agree": 3, "disagree": 0}, "mean_difference": 0.007, "mean_absolute_difference_as_percent_of_the_mean_size": 1.7, "mean_absolute_difference_in_changes_between_members_as_percent_of_their_mean_size": 7.6}, "LAK against r²SCAN": {"on_each_member's_sign": {"agree": 3, "disagree": 0}, "on_each_pair's_order": {"agree": 3, "disagree": 0}, "mean_difference": 0.00233, "mean_absolute_difference_as_percent_of_the_mean_size": 0.8, "mean_absolute_difference_in_changes_between_members_as_percent_of_their_mean_size": 3.8}, "HSE06 against r²SCAN": {"on_each_member's_sign": {"agree": 2, "disagree": 0}, "on_each_pair's_order": {"agree": 1, "disagree": 0}, "mean_difference": -0.036, "mean_absolute_difference_as_percent_of_the_mean_size": 7.2, "mean_absolute_difference_in_changes_between_members_as_percent_of_their_mean_size": 18.3}}}, {"quantity": "the electrons' optical mass over that of the undoped host's rigid bands with as many, less one, in %", "methods_and_checks": ["Plane-wave PAW calculations in VASP 6.6.1 (our patched build) of ordered supercells with the undoped lattice, on r²SCAN's structures (with rVV10 in a layered host), with no spin–orbit coupling. Our own script unfolds their bands onto the host's. Between two shapes of cell, for 120 donors and acceptors in r²SCAN, the dopant's effect on the Fermi level differed by a median of 0.006 eV (2% of its depth), and for one in ten by over 0.04 eV (9%). Its effect on the mass differed by under 4% of the mass for nine in ten."], "members": [{"member": "1.04% of the O sites (4.8×10²⁰ cm⁻³)", "r²SCAN": 6.0, "TASK": 5.0, "LAK": 5.0}, {"member": "2.08% of the O sites (9.5×10²⁰ cm⁻³)", "HSE06": 10.0, "r²SCAN": 12.0, "TASK": 12.0, "LAK": 12.0}, {"member": "4.17% of the O sites (1.9×10²¹ cm⁻³)", "note": "In HSE06, r²SCAN, TASK and LAK its effect on the Fermi level is uncertain.", "HSE06": 16.0, "r²SCAN": 20.0, "TASK": 21.0, "LAK": 20.0}], "agreement": {"margin": 8.0, "all methods": {"on_each_member's_sign": {"agree": 2, "disagree": 0, "too_close_to_tell": 1}, "on_each_pair's_order": {"agree": 1, "disagree": 0, "too_close_to_tell": 2}}, "TASK against r²SCAN": {"on_each_member's_sign": {"agree": 2, "disagree": 0, "too_close_to_tell": 1}, "on_each_pair's_order": {"agree": 1, "disagree": 0, "too_close_to_tell": 2}, "mean_difference": 0.0, "mean_absolute_difference_as_percent_of_the_mean_size": 5.3, "mean_absolute_difference_in_changes_between_members_as_percent_of_their_mean_size": 14.3}, "LAK against r²SCAN": {"on_each_member's_sign": {"agree": 2, "disagree": 0, "too_close_to_tell": 1}, "on_each_pair's_order": {"agree": 1, "disagree": 0, "too_close_to_tell": 2}, "mean_difference": -0.333, "mean_absolute_difference_as_percent_of_the_mean_size": 2.6, "mean_absolute_difference_in_changes_between_members_as_percent_of_their_mean_size": 7.1}, "HSE06 against r²SCAN": {"on_each_member's_sign": {"agree": 2, "disagree": 0}, "on_each_pair's_order": {"agree": 0, "disagree": 0, "too_close_to_tell": 1}, "mean_difference": -3.0, "mean_absolute_difference_as_percent_of_the_mean_size": 18.8, "mean_absolute_difference_in_changes_between_members_as_percent_of_their_mean_size": null}}}, {"quantity": "the rise of the vertical absorption edge with electrons, at the undoped lattice, in eV", "methods_and_checks": ["Plane-wave PAW calculations in VASP 6.6.1 (our patched build) of ordered supercells with the undoped lattice, on r²SCAN's structures (with rVV10 in a layered host), with no spin–orbit coupling. Our own script unfolds their bands onto the host's. None of these functionals has the carriers' dynamical screening, which narrows a real doped crystal's gap, and only the hybrid has part of their exchange. The rise of the absorption edge, or of the Fermi level over the valence edge, missed our check: for 10 donors in oxides and GaN, HSE06's was always above the measured one, by a median of 0.24 eV, or 82%, and the meta-GGAs' by 0.23 to 0.29 eV. It had the right order in 39 of the 41 pairs of one lab's samples that differ by over 0.05 eV."], "members": [{"member": "1.04% of the O sites (4.8×10²⁰ cm⁻³)", "r²SCAN": 0.892, "TASK": 0.786, "LAK": 0.86}, {"member": "2.08% of the O sites (9.5×10²⁰ cm⁻³)", "HSE06": 1.193, "r²SCAN": 1.262, "TASK": 1.126, "LAK": 1.227}, {"member": "4.17% of the O sites (1.9×10²¹ cm⁻³)", "note": "In HSE06, r²SCAN, TASK and LAK its effect on the Fermi level is uncertain.", "HSE06": 1.624, "r²SCAN": 1.713, "TASK": 1.553, "LAK": 1.683}], "agreement": {"margin": 0.03, "all methods": {"on_each_member's_sign": {"agree": 3, "disagree": 0}, "on_each_pair's_order": {"agree": 3, "disagree": 0}}, "TASK against r²SCAN": {"on_each_member's_sign": {"agree": 3, "disagree": 0}, "on_each_pair's_order": {"agree": 3, "disagree": 0}, "mean_difference": -0.134, "mean_absolute_difference_as_percent_of_the_mean_size": 10.4, "mean_absolute_difference_in_changes_between_members_as_percent_of_their_mean_size": 6.6}, "LAK against r²SCAN": {"on_each_member's_sign": {"agree": 3, "disagree": 0}, "on_each_pair's_order": {"agree": 3, "disagree": 0}, "mean_difference": -0.0323, "mean_absolute_difference_as_percent_of_the_mean_size": 2.5, "mean_absolute_difference_in_changes_between_members_as_percent_of_their_mean_size": 0.6}, "HSE06 against r²SCAN": {"on_each_member's_sign": {"agree": 2, "disagree": 0}, "on_each_pair's_order": {"agree": 1, "disagree": 0}, "mean_difference": -0.079, "mean_absolute_difference_as_percent_of_the_mean_size": 5.3, "mean_absolute_difference_in_changes_between_members_as_percent_of_their_mean_size": 4.4}}}, {"quantity": "the lattice's mean linear strain over the dopants' density, in Å³", "methods_and_checks": ["r²SCAN in VASP 6.6.1 (our patched build): the stress of an ordered supercell, relaxed at the undoped lattice, over the host's stiffness. Against measured lattices, for 17 dopants in Si, Ge, diamond, GaAs, GaSb and two oxides, the median error in the strain over the dopants' density was 0.25 Å³, or 9%, with every sign right, which passed our check. In those oxides, Nb's in SrTiO₃ was 1% too large, and Sn's in In₂O₃ 37% too small. It has no layered host."], "members": [{"member": "1.04% of the O sites (4.8×10²⁰ cm⁻³)", "r²SCAN": 1.82}, {"member": "2.08% of the O sites (9.5×10²⁰ cm⁻³)", "r²SCAN": 1.79}, {"member": "4.17% of the O sites (1.9×10²¹ cm⁻³)", "note": "In HSE06, r²SCAN, TASK and LAK its effect on the Fermi level is uncertain.", "r²SCAN": 1.72}]}]}